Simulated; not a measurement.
{"formula": "Ca12Ni6Ga", "space_group": "Im-3", "property": "relaxed structure and formation energy", "method": {"name": "r²SCAN", "program": "dft", "known_error": "On magnetic metals in our tests, it missed measured formation enthalpies by 0.08 eV per atom and volumes by 2% on average. Its competing phases and elements may have used any of our builds. Put on one zero, their energies agreed within 0.13 meV per atom in nine of ten, but about one magnetic run in fifty ended in another state."}, "notes": ["A learned potential took the relaxation's first steps, and DFT finished it. No distortion of lower symmetry was looked for, except any that an order of spins or orbitals brings, so the crystal may be unstable against one.", "The hull is built from a list of measured and predicted phases of these elements, in the same method. Most of those were relaxed by a learned potential and then loosely by DFT, which in a few left the potential's cell as it was.", "In our tests the cohesive energies of 22 transition metals missed by 0.4 eV per atom on average, and a compound carries its elements' errors in proportion.", "The states at the Fermi level are averaged over about 0.1 eV.", "The formation energy is relative to fcc Ca, ferromagnetic fcc Ni and α-Ga.", "Our list of phases has no other structure of this formula, so none was compared.", "r²SCAN can give a metal moments that are too large, or that the real one lacks, and can choose the wrong order."], "values": {"formation_energy_eV_per_atom": -0.056, "energy_above_hull_meV_per_atom": 92, "cohesive_energy_eV_per_atom": 2.99, "band_gap_eV": 0.0, "states_at_fermi_level_per_eV_per_atom": 0.49, "unenhanced_sommerfeld_coefficient_mJ_per_K2_per_mol_of_atoms": 1.15, "density_g_per_cm3": 2.98, "volume_Å3_per_atom": 26.51, "magnetic_order": "ferromagnetic", "kind_of_order_is_decided_in_this_method": true, "net_moment_μB_per_formula_unit": 2.49, "dimensions_of_bonding": 3, "is_polar": false, "nearest_neighbours_Å": {"Ni–Ni": 2.24, "Ca–Ni": 2.84, "Ca–Ga": 3.57}, "neighbours": {"Ca": "3 Ni (1 at 2.84 and 2 at 2.92 Å) and 1 Ga at 3.57 Å", "Ni": "1 Ni at 2.24 Å and 6 Ca (2 at 2.84 and 4 at 2.92 Å)", "Ga": "12 Ca at 3.57 Å [icosahedron]"}, "shortest_distances_of_other_pairs_Å": {"Ca–Ca": 3.69}, "lowest_mixture_of_other_formulas": [{"formula": "Ca3Ni2", "space_group": "C2/m", "share_of_atoms": 0.789, "formation_energy_eV_per_atom": -0.102, "structure_is_from": "our own calculations"}, {"formula": "Ca28Ga11", "space_group": "Imm2", "share_of_atoms": 0.187, "formation_energy_eV_per_atom": -0.362, "structure_is_from": "the Materials Project"}, {"formula": "Ca", "share_of_atoms": 0.024}], "energy_above_that_mixture_meV_per_atom": 92}, "structure": {"cell": {"a": 10.025}, "sites": [["Ca", "24g", 0, 0.184, 0.3043], ["Ni", "12e", 0.1115, 0, 0.5], ["Ga", "2a", 0, 0, 0]], "relaxed_in": "r²SCAN", "before_relaxation": {"source": "a calculated one from the Alexandria database", "space_group": "Im-3", "cell": {"a": 10.069}, "sites": [["Ca", "24g", 0, 0.1838, 0.3047], ["Ni", "12e", 0.1139, 0, 0.5], ["Ga", "2a", 0, 0, 0]]}}, "run_times": {"relaxation_and_ground_state": ["The learned potential PET-OMat, first guess at the structure, which DFT may not use (19 atoms): 9 s on 4 vCPUs (Intel Xeon).", "r²SCAN single point, 3 runs (19 atoms): from 7 s (4×4×4 k-mesh, light settings) to 39 s (4×4×4 k-mesh, spin-polarised, light settings) on 4 vCPUs, summing to 58 s.", "r²SCAN single point, 4 runs (spin-polarised, light settings): from 14 s to 55 s (both of those: 38 atoms, 32 k-points) on 16 vCPUs, summing to 2.1 min.", "r²SCAN relaxation, 6 runs: from 11 s (19 atoms, 6×6×6 k-mesh, 2 steps) to 1.9 min (38 atoms, 54 k-points, spin-polarised, 5 steps) on 16 vCPUs, summing to 4.9 min.", "r²SCAN single point with band energies (19 atoms, 6×6×6 k-mesh, bands at 35 k-points, spin-polarised): 49 s on 16 vCPUs (Intel Xeon).", "Together these used 2.2 vCPU-hours."]}}